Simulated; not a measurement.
{"formula": "MnPtCu2", "space_group": "I-4m2", "property": "altermagnetism and spin splitting", "method": {"name": "r²SCAN", "program": "dft", "known_error": "Its classing of a given order agreed with a second analysis for all 137 antiferromagnets in our tests, so it is as sure as the calculated order and structure."}, "notes": ["The values leave out spin–orbit coupling.", "The remaining notes are on the crystal's structure and ground state.", "r²SCAN can give a metal moments that are too large, or that the real one lacks, and can choose the wrong order."], "values": {"is_altermagnet": false, "largest_spin_moment_within_a_sphere_μB": 3.94}, "structure": {"cell": {"a": 3.781, "c": 7.374}, "sites": [["Mn", "2a", 0, 0, 0], ["Pt", "2c", 0, 0.5, 0.25], ["Cu", "2b", 0, 0, 0.5], ["Cu", "2d", 0, 0.5, 0.75]], "relaxed_in": "r²SCAN", "starting_structure": "a calculated one from the Alexandria database"}, "ground_state": {"method": "r²SCAN", "program": "dft", "energy_above_hull_meV_per_atom": 44, "magnetic_order": "antiferromagnetic"}, "notes_on_the_results": {"notes": ["In the calculated order, spins are parallel out to 3.78 Å, and opposed in all of the Mn–Mn pairs at 4.55 Å and in none at 5.35 Å. The real crystal's pattern can be another.", "It isn't an altermagnet, since a translation takes one spin's atoms to the other's, which makes the two spins' bands the same at every k-point. None of the orders that were searched is one."]}}